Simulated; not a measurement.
{"formula": "Sc2VRh5B2", "space_group": "P4/mbm", "property": "barrier to an atom's migration", "of": {"atom": "Rh", "mechanism": "interstitial", "path": "the easiest"}, "method": {"name": "a search for hops in the learned potential PET-OMat, which gave no path to be calculated in r²SCAN", "program": "UPET 0.3.1 and ASE 3.30", "known_error": "For self-interstitials in our tests, plain r²SCAN was within 0.06 eV of the measured barrier in four pure metals, and 0.8 eV above it in platinum."}, "notes": ["The search ran in the learned potential PET-OMat, in a supercell of 80 atoms that repeats every 9.3 Å, with the crystal's lattice held. The interstitial and its saddles were then relaxed again in a cell of 320 atoms (18.0 Å), whose energies are given.", "Within one search, any second potential only recalculates the energies, with no atom moved, and its figures aren't given here.", "The remaining notes are on the crystal's structure and ground state.", "A non-collinear magnetic order, of which none was calculated, may be lower.", "r²SCAN can give a metal moments that are too large, or that the real one lacks, and can choose the wrong order."], "caution": "The crystal's structure or ground state is in some doubt; see the notes after the results.", "structure": {"cell": {"a": 9.313, "c": 3.055}, "sites": [["Sc", "4g", 0.1753, 0.6753, 0], ["V", "2a", 0, 0, 0], ["Rh", "2c", 0, 0.5, 0.5], ["Rh", "8j", 0.0712, 0.2185, 0.5], ["B", "4g", 0.377, 0.877, 0]], "relaxed_in": "r²SCAN", "starting_structure": "a calculated one from the Materials Cloud three-dimensional crystals database, as copied in the data set Massive Atomic Diversity"}, "values": {"barrier_eV": null}, "ground_state": {"method": "r²SCAN", "program": "dft", "energy_above_hull_meV_per_atom": 39, "magnetic_order": "antiferromagnetic"}, "notes_on_the_results": {"notes": ["No barrier is given, since in the learned potential PET-OMat the extra Rh takes a site of B and pushes that atom out, which would then move on in its place.", "The interstitial can rest in several forms. Form A is at (0.12, 0.34, 0.00), with 1 B at 1.95 Å, 6 Rh at 2.47 to 2.73 Å and 2 Sc at 2.52 to 2.74 Å (1 atom of B has moved 1.8 Å). Form B, which is 0.63 eV higher, is at (0.24, 0.05, 0.00), with 1 B at 2.12 Å, 1 Sc at 2.33 Å, 1 V at 2.35 Å and 6 Rh at 2.44 to 2.81 Å. Form C, which is 0.54 eV higher, is a pair of Rh atoms 2.39 Å apart that share one Rh2 site.", "Energies are counted from the interstitial's lowest form. The interstitial's lowest hops are one from form A to form C, in which 2 atoms move together, by 1.23 and 1.01 Å, with its saddle at 0.54 eV; one from form C to form B, in which 2 atoms move together, by 1.23 and 1.17 Å, at 0.70 eV in the smaller cell; one from form A to form B, in which 2 atoms move together, by 1.98 and 1.92 Å, at 0.77 eV; one from form C to form B, in which 2 atoms move together, by 1.67 and 1.16 Å, at 0.83 eV; one from form C to form C, in which 3 atoms move together, by 2.19, 1.16 and 1.16 Å, at 0.84 eV. A saddle that is given only for the smaller cell couldn't be followed into the larger. Of 16 candidate hops, 12 were followed to a saddle, and 5 of those proved to be several hops in a row. The search dropped 1 of the 16 beforehand, for lying over about 5 eV halfway or for sliding to another resting place.", "As the potential relaxes them, without DFT, the hops that it followed to a saddle cross the crystal along c at 0.77 eV, which fails a check and may be far off. That figure doesn't count as a value. As the potential relaxes it, a form of the interstitial has equivalent places 0.5 Å apart, which the search counts as one. No saddle was sought for the step between them, so if the path needs that step, the barrier may be higher. Every barrier, place, length and energy here, but the perfect crystal's, comes from structures that the learned potential relaxed and DFT didn't.", "The remaining notes are on the crystal's structure and ground state.", "In its magnetic order, a distortion shifts atoms by up to 0.07 Å, which is averaged out in the structure that is given."]}, "run_times": {"this_property": ["The learned potential PET-OMat, relaxations and nudged elastic bands for an interstitial's hops, then single points of the smaller cell in MACE-MPA-0 (81 atoms, at least 12 paths, minima and saddles relaxed again with 321 atoms): 19 min on 16 vCPUs (AMD EPYC)."]}}